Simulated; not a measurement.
{"formula": "Cs2CuBr5", "space_group": "I4mm", "property": "effective masses", "method": {"name": "r²SCAN+rVV10 without spin–orbit coupling or phonons, as the bare bands' conductivity masses, averaged over each edge's carriers at 300 K", "program": "The DFT code and BoltzTraP2 26.3.1"}, "notes": ["A carrier's mass is the harmonic mean over directions.", "The distance to the next band is the least at one k-point, among the states within 0.1 eV of the edge.", "Values are capped at 50 mₑ. A heavier mass is only rough, and the interpolation's noise can make it far too light.", "Coordinates of k are in the reciprocal axes of the conventional cell."], "caution": "Some of these results are doubtful; see the notes after them.", "structure": {"cell": {"a": 7.478, "c": 10.148}, "sites": [["Cs", "4b", 0, 0.5, 0], ["Cu", "2a", 0, 0, 0.2201], ["Br", "2a", 0, 0, 0.9507], ["Br", "8c", 0.223, 0.223, 0.252]], "relaxed_in": "r²SCAN+rVV10", "starting_structure": "a calculated one from the Alexandria database"}, "values": {"electron_mass_mₑ": 5.0, "electron_masses_by_direction_mₑ": {"in the ab plane": 3.5, "along c": "over 50"}, "electron_density_of_states_mass_mₑ": 7.0, "effective_density_of_conduction_states_at_300_K_per_cm3": 4.6e+20, "conduction_bottom_at": "zone-boundary point k = (0.5, 0.5, 0.5)", "distance_to_the_next_conduction_band_eV": 3.92, "hole_mass_mₑ": 2.1, "hole_masses_by_direction_mₑ": {"in the ab plane": 2.5, "along c": 1.5}, "hole_density_of_states_mass_mₑ": 3.1, "effective_density_of_valence_states_at_300_K_per_cm3": 1.4e+20, "valence_top_at": "Γ", "distance_to_the_next_valence_band_eV": 0.18}, "ground_state": {"method": "r²SCAN+rVV10", "program": "dft", "energy_above_hull_meV_per_atom": 40, "magnetic_order": "none"}, "notes_on_the_results": {"notes": ["Electrons, whose edge lies at the zone-boundary point k = (0.5, 0.5, 0.5): 3.45 mₑ in the ab plane and 51 along c, with a harmonic mean of 5.01. Their density-of-states mass, with all bands and valleys, is 6.97 mₑ. At the edge's own wavevector, the next band lies 5.37 eV higher. Among the states within 0.1 eV of the edge, that vertical distance falls to about 3.92 eV.", "The gap of these bands, 0.41 eV, is well under HSE06's with spin–orbit coupling, 0.83, so their edges may be other states than the real ones, or have other shapes.", "The remaining notes are on the crystal's structure and ground state.", "In r²SCAN+rVV10, a gap as narrow as this crystal's is often half the real one, or less."], "on_the_method": {"known_error": "We have no test on bands as narrow as its electrons', whose masses depend strongly on the functional, and whose real carriers often hop as small polarons."}}, "run_times": {"this_property": ["r²SCAN+rVV10 single point with band energies (8 atoms, 75 k-points, bands at 27 k-points): 26 s on 4 vCPUs (Intel Xeon).", "r²SCAN+rVV10 single point with band energies, 4 runs (8 atoms, 75 k-points): from 14 s (bands at 157 k-points) to 25 s (bands at 320 k-points) on 16 vCPUs (AMD EPYC), summing to 77 s.", "BoltzTraP2, band interpolation and Boltzmann transport (8 atoms, 5 bands, 401 irreducible k-points): 6 s on 4 vCPUs (AMD EPYC).", "Together these used 23 vCPU-minutes."]}}